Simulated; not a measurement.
{"formula": "Zn2Al2Sn", "space_group": "I4/mmm", "property": "Mössbauer parameters", "of": {"nucleus": "119Sn"}, "method": {"name": "r²SCAN", "program": "dft", "known_error": "In our tests its isomer shifts missed 27 measured ones by 0.12 mm/s on average, and its splittings were typically a quarter off, and too large for tin(II)."}, "notes": ["The parameters are for atoms at rest. Velocities are for the γ ray of 23.87 keV. The splitting has the sign of eQVzz, for the excited level's tabulated quadrupole moment Q of −132 mb (Stone, IAEA, INDC(NDS)-0833, 2021).", "The isomer shift is against CaSnO₃ or SnO₂, from the density at the nucleus by a straight line that is fitted to the measured shifts of 27 sites. How well it ranks similar crystals hasn't been tested.", "Spin–orbit coupling is left out, which can move the gradients at and beside Sn. In our tests it moved some heavy elements' by next to nothing, and Bi's in Bi₂Se₃ by over half.", "The remaining notes are on the crystal's structure and ground state.", "r²SCAN puts grey tin, the reference for Sn, about 0.1 eV per atom too far below white tin, the metal (against the real difference in Mehl et al., arXiv:2010.07168). So a metal's formation energy can be about 0.1 eV too high for each Sn atom, as our fit to measured intermetallics also finds, with a wide scatter. That changes its energy above the hull only where elemental Sn is a competing phase."], "caution": "Some of these results are doubtful; see the notes after them.", "values": {"sites": {"Sn": {"isomer_shift_mm_per_s": 2.84, "quadrupole_splitting_mm_per_s": -0.1}}}, "structure": {"cell": {"a": 4.013, "c": 11.501}, "sites": [["Zn", "4e", 0, 0, 0.3945], ["Al", "4d", 0, 0.5, 0.25], ["Sn", "2a", 0, 0, 0]], "relaxed_in": "r²SCAN", "starting_structure": "a calculated one from the Open Quantum Materials Database"}, "ground_state": {"method": "r²SCAN", "program": "dft", "energy_above_hull_meV_per_atom": 135, "magnetic_order": "none"}, "notes_on_the_results": {"notes": ["At Sn, a coarser mesh of k-points changes the quadrupole splitting by 0.04 mm/s.", "So its gradient, in 10²¹ V/m², isn't given as a value: Vzz = +1.23 along c and η = 0.", "By Löwdin's projections, Sn's valence shell holds 1.79 s and 2.68 p electrons, of which the p orbital along the axis of Vzz holds 0.79 electrons, and the two across it 0.95 each on average. These counts move charge from anions to cations, so they compare only between sites with like neighbours, and to about 0.03 electron. In our tests an imbalance of under 0.2 electron followed the gradient poorly. In a few test crystals an s electron was worth about +3.6 mm/s of shift, and a p electron −0.4."]}, "run_times": {"this_property": ["r²SCAN single point with electric field gradients, 2 runs (5 atoms): 21 s (2,048 k-points) and 34 s (4,000 k-points) on 4 vCPUs (Intel Xeon).", "r²SCAN single point (5 atoms, 972 k-points): 15 s on 4 vCPUs (Intel Xeon).", "Together these used 4.7 vCPU-minutes."]}}